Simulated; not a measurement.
{"material": "Ni(111) on WO₃(−101) (monoclinic tungsten trioxide structure)", "family": "metal films on oxides and halides", "design": {"metal": "Ni(111)", "substrate": "WO3(-101)"}, "interface": "Ni(111) on WO₃(−101) (monoclinic tungsten trioxide structure)", "metal_structure": "fcc", "model": "A clean film on a clean face, at 0 K. It is strained to a common cell with at least six of its atoms to a layer, and never to a smaller one or a multiple of that, even where the two lattices match, so it usually meets the face at many different sites. The work of adhesion is the work to part them, or twice the metal's surface energy if that is less. The contact angle follows from it by the Young–Dupré equation.", "method": "r²SCAN+rVV10 with PAW at 450 eV, in the DFT code. The learned potential PET-MAD searched for the face's reconstruction and the film's placing, and DFT relaxed the lowest that it found, with the ceramic's lower half held and the film's outer layers rigid. There is no dipole correction. Each material's crystal and surface energy, and an insulator's band edges, were calculated once beforehand, and aren't among this design's timed runs.", "check_against_measurements": {"summary": "The work of adhesion was compared with published wetting, mostly read at second hand (Harding 1970, Ogino 1973, Li 1992, Gladkikh 2015, and others). Nearly all is of liquid drops, whose works were divided by 0.78, the median ratio of the liquids' measured tensions to the calculated surface energies. On 46 pairs, changes were 0.73 J/m² off, against 0.84 for predicting none, but changes of substrate alone were no better than predicting none, and Fe, Co and Ni on silica came out about 1 J/m² too low. So the least change is supported only for a change of metal. A single contact angle, fitted to all pairs, does better, at 0.60. Pairs that reacted in the laboratory were left out, though some are allowed here, such as Ti on MgO. The angle was not scored, and the height and the barrier are unchecked. Three pairs that were found later, on Y₂O₃ and BaTiO₃, were missed by 0.4 to 0.6 J/m², and leave those figures nearly as they are. Only 16 of the listed crystals were compared, so the rest are unchecked, as are films of Sb, Bi and compounds.", "properties": {"work of adhesion": {"bar": "missed, with an error in a change of 0.73 J/m² where at most 0.45 was allowed, and 73% of signs right where 80% were needed", "least_change_taken_as_resolved": "0.8 J/m²"}}, "failed": {"a work of adhesion's change between two substrates": "an error in a change of 0.68 J/m², against a bar of 0.45 and 0.60 for predicting no change"}}, "warnings": ["A barrier below about 1 eV may be no barrier at all, since r²SCAN's Fermi level stops near its own conduction edge, which lies up to 0.8 eV below HSE06's.", "The pair was screened for reactions by a potential with no spin, which can miss this metal's.", "There is no Hubbard U, and no spin unless the metal is a magnet, so electrons that pass to the oxide's cations are poorly described."], "work_of_adhesion_J_per_m2": 0.96, "work_to_part_J_per_m2": 0.96, "work_to_part_before_sides_relax_J_per_m2": 1.97, "work_to_part_by_PET_MAD_J_per_m2": 0.85, "given_back_as_sides_relax_J_per_m2": {"film": 0.05, "ceramic": 0.96}, "contact_angle_degrees": 128, "metal_surface_energy_J_per_m2": 2.47, "ceramic_surface_energy_mean_of_both_faces_J_per_m2": 0.78, "first_layer_above_highest_ceramic_atom_angstrom": 1.33, "first_layer_to_nearest_ceramic_atom": {"Ni–W": {"least_angstrom": 3.26, "mean_angstrom": 4.03, "film_atoms": 21, "film_atoms_near_the_least": 7, "near_means_within_angstrom": 0.35}, "Ni–O": {"least_angstrom": 1.91, "mean_angstrom": 2.74, "film_atoms": 21, "film_atoms_near_the_least": 11, "near_means_within_angstrom": 0.35}}, "in_the_top_angstrom_of_a_cell_of_the_bare_face": "2 O", "area_angstrom2": 113.3, "film_principal_strains": [0.0613, -0.0233], "angle_as_laid_between_film_shortest_in_plane_bond_and_face_shortest_repeat_degrees": 0.0, "k_mesh": [4, 2, 1], "electron_barrier_with_HSE06_edges_eV": 0.01, "ceramic_HSE06_gap_on_its_mesh_eV": 3.1, "barrier_range_over_the_middle_atoms_eV": 0.69, "barrier_definition": "The bulk's HSE06 conduction edge, lined up on the electrostatic potential at the slab's middle atoms, less the slab's r²SCAN+rVV10 Fermi level. The range is the span of those atoms' line-ups. That span is between single sites of a thin, relaxed slab, and isn't the mean's error. In 173 test designs the innermost atoms alone moved the mean by at most about 0.25 eV.", "bulk_HSE06_and_r2SCAN_edges_seconds_on_16_CPUs": 1172, "crystals": ["WO₃ is indexed in P21/c, with a = 7.277 Å, b = 7.432 Å, c = 10.402 Å, β = 132.9°, as DFT relaxed it. It started from the Crystallography Open Database's entry 2106382, which PET-MAD relaxed first."], "structure_relaxed_by_PET_MAD": {"cell_angstrom": [[0.0, 7.432, 0.0], [-15.239, 0.0, 0.0], [0.0, 0.0, 34.837]], "elements": ["W", "W", "W", "W", "O", "O", "O", "O", "O", "O", "O", "O", "O", "O", "O", "O", "O", "O", "O", "O", "O", "O", "O", "O", "O", "O", "O", "O", "W", "W", "W", "W", "W", "W", "W", "W", "O", "O", "O", "O", "O", "O", "O", "O", "O", "O", "O", "O", "O", "O", "O", "O", "O", "O", "O", "O", "O", "O", "O", "O", "W", "W", "W", "W", "W", "W", "W", "W", "O", "O", "O", "O", "O", "O", "O", "O", "O", "O", "O", "O", "O", "O", "O", "O", "O", "O", "O", "O", "O", "O", "O", "O", "W", "W", "W", "W", "W", "W", "W", "W", "O", "O", "O", "O", "O", "O", "O", "O", "O", "O", "O", "O", "O", "O", "O", "O", "O", "O", "O", "O", "O", "O", "O", "O", "W", "W", "W", "W", "Ni", "Ni", "Ni", "Ni", "Ni", "Ni", "Ni", "Ni", "Ni", "Ni", "Ni", "Ni", "Ni", "Ni", "Ni", "Ni", "Ni", "Ni", "Ni", "Ni", "Ni", "Ni", "Ni", "Ni", "Ni", "Ni", "Ni", "Ni", "Ni", "Ni", "Ni", "Ni", "Ni", "Ni", "Ni", "Ni", "Ni", "Ni", "Ni", "Ni", "Ni", "Ni", "Ni", "Ni", "Ni", "Ni", "Ni", "Ni", "Ni", "Ni", "Ni", "Ni", "Ni", "Ni", "Ni", "Ni", "Ni", "Ni", "Ni", "Ni", "Ni", "Ni", "Ni", "Ni", "Ni", "Ni", "Ni", "Ni", "Ni", "Ni", "Ni", "Ni", "Ni", "Ni", "Ni", "Ni", "Ni", "Ni", "Ni", "Ni", "Ni", "Ni", "Ni", "Ni"], "positions_angstrom": [[-3.199, 3.783, 7.18], [-10.818, 3.783, 7.18], [-3.421, 0.087, 7.182], [-11.04, 0.087, 7.182], [-3.081, 5.615, 7.352], [-10.7, 5.615, 7.352], [-3.549, 0.102, 5.5], [-11.168, 0.102, 5.5], [-10.736, 3.643, 5.501], [-3.116, 3.643, 5.501], [-3.531, 1.896, 7.521], [-11.15, 1.896, 7.521], [-4.948, 3.947, 8.006], [-12.568, 3.947, 8.006], [-5.064, 7.19, 8.013], [-12.684, 7.19, 8.013], [-1.636, 0.184, 7.977], [-9.256, 0.184, 7.977], [-1.534, 3.516, 8.002], [-9.154, 3.516, 8.002], [-1.716, 5.498, 9.701], [-9.336, 5.498, 9.701], [-7.039, 3.962, 9.605], [-14.658, 3.962, 9.605], [-7.199, 7.054, 9.626], [-14.818, 7.054, 9.626], [-5.478, 1.789, 9.605], [-13.097, 1.789, 9.605], [-1.616, 7.284, 9.821], [-9.236, 7.284, 9.821], [-5.035, 3.512, 9.832], [-12.655, 3.512, 9.832], [-5.47, 7.227, 9.907], [-13.09, 7.227, 9.907], [-1.115, 3.585, 9.886], [-8.735, 3.585, 9.886], [-4.997, 5.517, 10.19], [-12.616, 5.517, 10.19], [-3.28, 3.38, 10.058], [-10.899, 3.38, 10.058], [-3.351, 0.192, 10.033], [-10.971, 0.192, 10.033], [-1.067, 1.796, 10.076], [-8.686, 1.796, 10.076], [-1.172, 7.16, 11.707], [-8.792, 7.16, 11.707], [-1.157, 3.978, 11.703], [-8.776, 3.978, 11.703], [-5.533, 3.433, 11.713], [-13.153, 3.433, 11.713], [-5.512, 0.277, 11.705], [-13.131, 0.277, 11.705], [-5.001, 5.64, 13.18], [-12.62, 5.64, 13.18], [-3.254, 0.377, 13.228], [-10.873, 0.377, 13.228], [-3.35, 3.508, 13.229], [-10.969, 3.508, 13.229], [-1.046, 1.931, 13.272], [-8.666, 1.931, 13.272], [-5.446, 3.93, 13.497], [-13.065, 3.93, 13.497], [-1.131, 0.16, 13.502], [-8.751, 0.16, 13.502], [-1.663, 3.876, 13.569], [-9.283, 3.876, 13.569], [-4.968, 0.214, 13.574], [-12.588, 0.214, 13.574], [-1.731, 5.645, 13.835], [-9.35, 5.649, 13.824], [-7.062, 7.25, 13.881], [-14.684, 7.247, 13.883], [-7.154, 4.077, 13.88], [-14.775, 4.078, 13.881], [-5.39, 1.928, 13.909], [-13.013, 1.929, 13.898], [-4.813, 4.02, 15.398], [-12.456, 3.996, 15.431], [-4.839, 7.193, 15.422], [-12.49, 7.214, 15.45], [-1.711, 0.302, 15.41], [-9.3, 0.308, 15.445], [-1.643, 3.446, 15.432], [-9.252, 3.483, 15.448], [-1.344, 5.571, 17.063], [-8.964, 5.598, 17.071], [-6.999, 3.673, 16.95], [-14.639, 3.673, 16.967], [-7.082, 7.5, 16.959], [-14.73, 7.463, 16.948], [-5.056, 1.873, 17.099], [-12.704, 1.858, 17.151], [-1.573, 7.421, 17.169], [-9.192, 7.435, 17.22], [-4.915, 3.727, 17.166], [-12.544, 3.722, 17.206], [-5.327, 7.405, 17.183], [-12.972, 7.402, 17.236], [-1.162, 3.666, 17.194], [-8.758, 3.69, 17.232], [-5.241, 5.583, 17.531], [-12.865, 5.568, 17.573], [-3.187, 3.768, 17.594], [-10.818, 3.768, 17.624], [-3.296, -0.041, 17.611], [-10.921, -0.032, 17.646], [-1.328, 1.844, 17.576], [-8.952, 1.879, 17.599], [-0.995, 7.169, 19.178], [-8.526, 7.21, 19.196], [-0.878, 3.941, 19.195], [-8.422, 4.061, 19.176], [-5.462, 3.573, 19.175], [-13.188, 3.487, 19.221], [-5.574, 0.252, 19.192], [-13.347, 0.195, 19.22], [-6.766, 5.665, 20.451], [-14.424, 5.562, 20.402], [-15.35, 7.297, 22.088], [-6.908, 7.742, 22.068], [-6.523, 3.55, 21.969], [-14.66, 3.677, 22.118], [-14.986, 1.838, 20.386], [-7.36, 1.945, 20.147], [-6.898, 3.803, 20.18], [-14.652, 3.692, 20.211], [-14.848, -0.04, 20.238], [-7.061, 0.109, 20.184], [-7.547, 11.566, 23.43], [-7.542, 6.553, 23.433], [-9.71, 5.18, 23.47], [-7.577, 9.042, 23.43], [-9.722, 7.65, 23.484], [-11.803, 6.292, 23.461], [-13.944, 4.912, 23.442], [-9.715, 10.129, 23.478], [-11.808, 8.768, 23.462], [-13.931, 7.397, 23.384], [-16.215, 5.965, 23.404], [-18.346, 4.518, 23.465], [-11.781, 11.251, 23.48], [-13.943, 9.863, 23.429], [-16.228, 8.447, 23.406], [-18.389, 6.985, 23.477], [-5.234, 5.611, 23.516], [-16.192, 10.91, 23.375], [-18.388, 9.471, 23.452], [-5.29, 8.059, 23.392], [-5.252, 10.594, 23.383], [-6.078, 11.814, 25.399], [-6.077, 6.865, 25.395], [-8.242, 5.419, 25.357], [-6.076, 9.345, 25.367], [-8.26, 7.896, 25.409], [-10.431, 6.484, 25.421], [-12.607, 5.092, 25.394], [-8.249, 10.362, 25.376], [-10.432, 8.963, 25.418], [-12.625, 7.559, 25.368], [-14.772, 6.17, 25.379], [-16.928, 4.768, 25.357], [-10.421, 11.442, 25.423], [-12.606, 10.034, 25.399], [-14.771, 8.651, 25.379], [-16.953, 7.239, 25.402], [-19.119, 5.794, 25.422], [-14.778, 11.121, 25.408], [-16.945, 9.715, 25.341], [-19.16, 8.274, 25.374], [-19.158, 10.744, 25.371], [-4.652, 4.586, 27.335], [-4.652, 7.064, 27.335], [-6.829, 5.648, 27.335], [-4.652, 9.541, 27.335], [-6.829, 8.126, 27.335], [-9.006, 6.71, 27.335], [-11.183, 5.294, 27.335], [-6.829, 10.603, 27.335], [-9.006, 9.188, 27.335], [-11.183, 7.772, 27.335], [-13.36, 6.356, 27.335], [-15.537, 4.94, 27.335], [-9.006, 11.665, 27.335], [-11.183, 10.249, 27.335], [-13.36, 8.834, 27.335], [-15.537, 7.418, 27.335], [-17.714, 6.002, 27.335], [-13.36, 11.311, 27.335], [-15.537, 9.895, 27.335], [-17.714, 8.48, 27.335], [-17.714, 10.957, 27.335], [-7.554, 11.783, 29.337], [-7.554, 6.828, 29.337], [-9.731, 5.412, 29.337], [-7.554, 9.306, 29.337], [-9.731, 7.89, 29.337], [-11.908, 6.474, 29.337], [-14.085, 5.058, 29.337], [-9.731, 10.367, 29.337], [-11.908, 8.952, 29.337], [-14.085, 7.536, 29.337], [-16.262, 6.12, 29.337], [-18.439, 4.704, 29.337], [-11.908, 11.429, 29.337], [-14.085, 10.013, 29.337], [-16.262, 8.598, 29.337], [-18.439, 7.182, 29.337], [-5.378, 5.766, 29.337], [-16.262, 11.075, 29.337], [-18.439, 9.659, 29.337], [-5.378, 8.244, 29.337], [-5.378, 10.721, 29.337]]}, "structure_relaxed_by_DFT": {"cell_angstrom": [[0.0, 7.432, 0.0], [-15.239, 0.0, 0.0], [0.0, 0.0, 34.837]], "elements": ["W", "W", "W", "W", "O", "O", "O", "O", "O", "O", "O", "O", "O", "O", "O", "O", "O", "O", "O", "O", "O", "O", "O", "O", "O", "O", "O", "O", "W", "W", "W", "W", "W", "W", "W", "W", "O", "O", "O", "O", "O", "O", "O", "O", "O", "O", "O", "O", "O", "O", "O", "O", "O", "O", "O", "O", "O", "O", "O", "O", "W", "W", "W", "W", "W", "W", "W", "W", "O", "O", "O", "O", "O", "O", "O", "O", "O", "O", "O", "O", "O", "O", "O", "O", "O", "O", "O", "O", "O", "O", "O", "O", "W", "W", "W", "W", "W", "W", "W", "W", "O", "O", "O", "O", "O", "O", "O", "O", "O", "O", "O", "O", "O", "O", "O", "O", "O", "O", "O", "O", "O", "O", "O", "O", "W", "W", "W", "W", "Ni", "Ni", "Ni", "Ni", "Ni", "Ni", "Ni", "Ni", "Ni", "Ni", "Ni", "Ni", "Ni", "Ni", "Ni", "Ni", "Ni", "Ni", "Ni", "Ni", "Ni", "Ni", "Ni", "Ni", "Ni", "Ni", "Ni", "Ni", "Ni", "Ni", "Ni", "Ni", "Ni", "Ni", "Ni", "Ni", "Ni", "Ni", "Ni", "Ni", "Ni", "Ni", "Ni", "Ni", "Ni", "Ni", "Ni", "Ni", "Ni", "Ni", "Ni", "Ni", "Ni", "Ni", "Ni", "Ni", "Ni", "Ni", "Ni", "Ni", "Ni", "Ni", "Ni", "Ni", "Ni", "Ni", "Ni", "Ni", "Ni", "Ni", "Ni", "Ni", "Ni", "Ni", "Ni", "Ni", "Ni", "Ni", "Ni", "Ni", "Ni", "Ni", "Ni", "Ni"], "positions_angstrom": [[-3.199, 3.783, 7.18], [-10.818, 3.783, 7.18], [-3.421, 0.087, 7.182], [-11.04, 0.087, 7.182], [-3.081, 5.615, 7.352], [-10.7, 5.615, 7.352], [-3.549, 0.102, 5.5], [-11.168, 0.102, 5.5], [-10.736, 3.643, 5.501], [-3.116, 3.643, 5.501], [-3.531, 1.896, 7.521], [-11.15, 1.896, 7.521], [-4.948, 3.947, 8.006], [-12.568, 3.947, 8.006], [-5.064, 7.19, 8.013], [-12.684, 7.19, 8.013], [-1.636, 0.184, 7.977], [-9.256, 0.184, 7.977], [-1.534, 3.516, 8.002], [-9.154, 3.516, 8.002], [-1.716, 5.498, 9.701], [-9.336, 5.498, 9.701], [-7.039, 3.962, 9.605], [-14.658, 3.962, 9.605], [-7.199, 7.054, 9.626], [-14.818, 7.054, 9.626], [-5.478, 1.789, 9.605], [-13.097, 1.789, 9.605], [-1.616, 7.284, 9.821], [-9.236, 7.284, 9.821], [-5.035, 3.512, 9.832], [-12.655, 3.512, 9.832], [-5.47, 7.227, 9.907], [-13.09, 7.227, 9.907], [-1.115, 3.585, 9.886], [-8.735, 3.585, 9.886], [-4.997, 5.517, 10.19], [-12.616, 5.517, 10.19], [-3.28, 3.38, 10.058], [-10.899, 3.38, 10.058], [-3.351, 0.192, 10.033], [-10.971, 0.192, 10.033], [-1.067, 1.796, 10.076], [-8.686, 1.796, 10.076], [-1.172, 7.16, 11.707], [-8.792, 7.16, 11.707], [-1.157, 3.978, 11.703], [-8.776, 3.978, 11.703], [-5.533, 3.433, 11.713], [-13.153, 3.433, 11.713], [-5.512, 0.277, 11.705], [-13.131, 0.277, 11.705], [-5.001, 5.64, 13.18], [-12.62, 5.64, 13.18], [-3.254, 0.377, 13.228], [-10.873, 0.377, 13.228], [-3.35, 3.508, 13.229], [-10.969, 3.508, 13.229], [-1.046, 1.931, 13.272], [-8.666, 1.931, 13.272], [-5.446, 3.93, 13.497], [-13.065, 3.93, 13.497], [-1.131, 0.16, 13.502], [-8.751, 0.16, 13.502], [-1.663, 3.876, 13.569], [-9.283, 3.876, 13.569], [-4.968, 0.214, 13.574], [-12.588, 0.214, 13.574], [-1.732, 5.656, 13.795], [-9.354, 5.657, 13.797], [-7.06, 7.234, 13.863], [-14.679, 7.237, 13.865], [-7.162, 4.087, 13.862], [-14.781, 4.085, 13.862], [-5.417, 1.934, 13.871], [-13.029, 1.938, 13.87], [-4.834, 3.993, 15.371], [-12.467, 4.01, 15.393], [-4.814, 7.212, 15.387], [-12.467, 7.218, 15.405], [-1.714, 0.306, 15.373], [-9.288, 0.305, 15.42], [-1.676, 3.448, 15.392], [-9.279, 3.454, 15.409], [-1.276, 5.572, 16.951], [-8.894, 5.576, 16.976], [-7.015, 3.566, 16.939], [-14.641, 3.577, 16.933], [-7.069, 7.589, 16.95], [-14.716, 7.559, 16.909], [-4.954, 1.861, 17.072], [-12.587, 1.86, 17.071], [-1.592, 7.41, 17.162], [-9.204, 7.414, 17.224], [-4.891, 3.735, 17.18], [-12.518, 3.73, 17.199], [-5.328, 7.424, 17.168], [-12.978, 7.427, 17.214], [-1.15, 3.674, 17.167], [-8.76, 3.68, 17.195], [-5.321, 5.569, 17.404], [-12.93, 5.573, 17.477], [-3.178, 3.862, 17.612], [-10.804, 3.855, 17.631], [-3.298, -0.149, 17.62], [-10.918, -0.13, 17.653], [-1.439, 1.852, 17.499], [-9.053, 1.865, 17.562], [-0.974, 7.182, 19.096], [-8.507, 7.124, 19.135], [-0.887, 3.977, 19.135], [-8.453, 4.052, 19.158], [-5.474, 3.59, 19.133], [-13.153, 3.492, 19.146], [-5.511, 0.149, 19.173], [-13.3, 0.242, 19.172], [-6.744, 5.59, 20.502], [-14.403, 5.589, 20.28], [-15.383, 7.326, 21.996], [-6.83, 7.811, 21.976], [-6.753, 3.309, 21.955], [-14.713, 3.726, 22.012], [-15.009, 1.867, 20.269], [-7.316, 1.872, 19.933], [-6.95, 3.736, 20.13], [-14.643, 3.715, 20.125], [-14.822, -0.012, 20.17], [-7.027, 0.035, 20.125], [-7.557, 11.74, 23.376], [-7.572, 6.668, 23.353], [-9.718, 5.305, 23.381], [-7.572, 9.218, 23.198], [-9.75, 7.773, 23.377], [-11.832, 6.396, 23.352], [-13.976, 4.974, 23.359], [-9.746, 10.244, 23.384], [-11.835, 8.877, 23.348], [-13.956, 7.48, 23.309], [-16.242, 6.028, 23.318], [-18.376, 4.618, 23.348], [-11.808, 11.364, 23.381], [-13.969, 9.954, 23.356], [-16.244, 8.516, 23.325], [-18.418, 7.077, 23.36], [-5.266, 5.701, 23.378], [-16.216, 10.984, 23.316], [-18.392, 9.568, 23.352], [-5.285, 8.16, 23.298], [-5.262, 10.692, 23.286], [-6.083, 11.89, 25.321], [-6.084, 6.944, 25.311], [-8.245, 5.524, 25.31], [-6.085, 9.421, 25.282], [-8.226, 8.028, 25.283], [-10.432, 6.569, 25.337], [-12.614, 5.166, 25.314], [-8.242, 10.454, 25.294], [-10.428, 9.04, 25.332], [-12.627, 7.634, 25.291], [-14.78, 6.24, 25.3], [-16.938, 4.826, 25.282], [-10.426, 11.523, 25.341], [-12.61, 10.105, 25.318], [-14.781, 8.713, 25.305], [-16.957, 7.294, 25.326], [-19.143, 5.856, 25.316], [-14.781, 11.19, 25.338], [-16.952, 9.768, 25.281], [-19.164, 8.339, 25.286], [-19.162, 10.808, 25.288], [-4.652, 4.639, 27.278], [-4.652, 7.117, 27.278], [-6.829, 5.701, 27.278], [-4.652, 9.594, 27.278], [-6.829, 8.178, 27.278], [-9.006, 6.763, 27.278], [-11.183, 5.347, 27.278], [-6.829, 10.656, 27.278], [-9.006, 9.24, 27.278], [-11.183, 7.825, 27.278], [-13.36, 6.409, 27.278], [-15.536, 4.993, 27.278], [-9.006, 11.718, 27.278], [-11.183, 10.302, 27.278], [-13.36, 8.886, 27.278], [-15.536, 7.471, 27.278], [-17.714, 6.055, 27.278], [-13.36, 11.364, 27.278], [-15.536, 9.948, 27.278], [-17.714, 8.532, 27.278], [-17.714, 11.01, 27.278], [-7.554, 11.836, 29.279], [-7.554, 6.881, 29.279], [-9.731, 5.465, 29.279], [-7.554, 9.358, 29.279], [-9.731, 7.943, 29.279], [-11.908, 6.527, 29.279], [-14.085, 5.111, 29.279], [-9.731, 10.42, 29.279], [-11.908, 9.004, 29.279], [-14.085, 7.589, 29.279], [-16.262, 6.173, 29.279], [-18.439, 4.757, 29.279], [-11.908, 11.482, 29.279], [-14.085, 10.066, 29.279], [-16.262, 8.65, 29.279], [-18.439, 7.235, 29.279], [-5.377, 5.819, 29.279], [-16.262, 11.128, 29.279], [-18.439, 9.712, 29.279], [-5.377, 8.296, 29.279], [-5.377, 10.774, 29.279]]}, "notes_on_the_results": {"warnings": ["The ceramic's top, from which the height is taken, is at its highest O, and 0.44 Å above the bare face's. Of the atoms in its outer 1 Å, 4 of 4 O have risen by 0.38 to 0.44 Å."]}, "run_times": ["search of a film's placings with PET-MAD (212 atoms): 352 s on 16 vCPUs (AMD EPYC).", "r²SCAN+rVV10 relaxation of a slab (212 atoms): 3,222 s on 60 vCPUs (AMD EPYC).", "r²SCAN+rVV10 relaxation of a slab, 5 runs (84 to 128 atoms): 130 to 2,285 s each on 16 vCPUs (AMD EPYC).", "r²SCAN+rVV10 levels of a slab (212 atoms): 809 s on 60 vCPUs (AMD EPYC)."]}